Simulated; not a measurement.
{"formula": "RbTcO3", "space_group": "P-1", "property": "magnetic ground state among collinear orders", "method": {"name": "r²SCAN", "program": "dft", "known_error": "On insulators without a U in our tests, it told rightly whether a magnet has a net moment or is an antiferromagnet in 124 of 135, missed measured ordered moments by 0.4 μB on average, and gave an order to 9 of 22 that really have none. Its competing phases and elements may have used any of our builds. Put on one zero, their energies agreed within 0.13 meV per atom in nine of ten, but about one magnetic run in fifty ended in another state."}, "notes": ["The moments are spins alone, and a site's is that within a sphere whose radius is about 0.4 of its atom's shortest bond. That holds only a third to three quarters of a 4d or 5d ion's spin.", "A label such as O1 counts that element's sites, in the structure's order."], "caution": "Some of these results are doubtful; see the notes after them.", "values": {"magnetic_order": "antiferromagnetic", "kind_of_order_is_decided_in_this_method": true, "net_moment_μB_per_formula_unit": 0.0, "site_moments_μB": {"Tc": [0.35, -0.35], "O1": [0.05, -0.05], "O2": [0.11, -0.11]}, "list_of_orders": [{"order": "spins opposed in all of the Tc–Tc pairs at 2.39 Å, none at 3.02 Å, none at 5.96 Å and none at 6.11 Å", "energy_meV_per_magnetic_atom": -26}, {"order": "spins opposed in all of the Tc–Tc pairs at 2.39 Å, none at 3.02 Å, none at 5.96 Å and all at 6.11 Å", "energy_meV_per_magnetic_atom": -26}, {"order": "the ground state's order (spins opposed in all of the Tc–Tc pairs at 2.39 Å, all at 3.02 Å, all at 5.96 Å and all at 6.11 Å)", "energy_meV_per_magnetic_atom": -26}, {"order": "spins opposed in all of the Tc–Tc pairs at 2.39 Å, all at 3.02 Å, none at 5.96 Å and all at 6.11 Å", "energy_meV_per_magnetic_atom": -26}, {"order": "no moments", "energy_meV_per_magnetic_atom": 0}]}, "structure": {"cell": {"a": 5.121, "b": 6.24, "c": 6.718, "alpha": 114.88, "beta": 98.5, "gamma": 91.96}, "sites": [["Rb", "2i", 0.2455, 0.321, 0.1751], ["Tc", "2i", 0.2284, 0.9717, 0.5547], ["O", "2i", 0.01, 0.778, 0.2889], ["O", "2i", 0.2555, 0.8816, 0.7706], ["O", "2i", 0.4636, 0.2142, 0.5689]], "relaxed_in": "r²SCAN", "starting_structure": "a calculated one from the Alexandria database"}, "ground_state": {"method": "r²SCAN", "program": "dft", "energy_above_hull_meV_per_atom": 8}, "notes_on_the_results": {"notes": ["By their coarse meshes of k-points, the list's energies can be several meV off.", "Learned potentials relaxed some other structures of this formula and put them higher, and DFT didn't calculate them, so one may still be lower.", "Spins are opposed in all of the Tc–Tc pairs at 2.43 Å and in all at 3.03 Å. The spins form alternating (100) layers, 2.3 to 2.7 Å apart.", "This is the lowest state found from 16 collinear starts. The list's distances and energies, per Tc, are from rougher runs with fewer k-points, on the structure relaxed from parallel spins. With the two compared states relaxed and with the full k-points, this state lies 35 meV per Tc below the state without moments. The order that is lowest in the list ends 0.6 meV per Tc above this one. The list leaves out further states, from −26 up.", "Without a U, the gap in r²SCAN of a compound with moments on an open d shell can be several times too narrow."]}}